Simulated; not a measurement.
{"formula": "Zr4RhPd", "space_group": "Cmmm", "property": "plasma frequency and Fermi velocity", "method": {"name": "r²SCAN", "program": "The DFT code and BoltzTraP2 26.3.1", "known_error": "In our tests on 28 metals, its plasma frequencies missed the measured ones by 13% in the median and were mostly too high, most of all in the magnets Fe and FeSn, at 1.7 and 2.6 times the measured."}, "notes": ["BoltzTraP2 interpolated the bands from 308 irreducible k-points. The sums over the Fermi surface are at 300 K, without spin–orbit coupling. The plasma frequency is Drude's, unscreened. All electrons are taken to have one mean free path λ, which isn't calculated. Correlations that make electrons heavier are left out."], "structure": {"cell": {"a": 4.705, "b": 10.666, "c": 4.696}, "sites": [["Zr", "4i", 0, 0.3443, 0], ["Zr", "4j", 0, 0.1541, 0.5], ["Rh", "2a", 0, 0, 0], ["Pd", "2c", 0.5, 0, 0.5]], "relaxed_in": "r²SCAN", "starting_structure": "a calculated one from the Open Quantum Materials Database"}, "values": {"plasma_frequency_eV": 4.15, "rms_fermi_velocity_1e5_m_per_s": 4.51, "resistivity_times_mean_free_path_1e-16_ohm_m2": 13.9, "lowest_plasma_frequency_eV": 4.01, "highest_plasma_frequency_eV": 4.24, "resistivity_times_mean_free_path_along_best_axis_1e-16_ohm_m2": 12.6, "resistivity_times_mean_free_path_along_worst_axis_1e-16_ohm_m2": 14.9}, "ground_state": {"method": "r²SCAN", "program": "dft", "energy_above_hull_meV_per_atom": 0, "magnetic_order": "none"}, "notes_on_the_results": {"notes": ["The plasma frequency is 4.24 eV along a, 4.20 along b and 4.01 along c, with a root mean square of 4.15. On their own k-mesh, these sums have 0.64 states per eV and atom at the Fermi level.", "The resistivity times λ is 12.6 × 10⁻¹⁶ Ω m² along b, 14.3 along a and 14.9 along c, with a harmonic mean of 13.9."]}, "run_times": {"this_property": ["r²SCAN single point with band energies (6 atoms, 420 k-points, bands at 117 k-points): 17 s on 4 vCPUs (AMD EPYC).", "r²SCAN single point with band energies, 2 runs (6 atoms, 420 k-points): 8 s (bands at 308 k-points) and 11 s (bands at 320 k-points) on 16 vCPUs (Intel Xeon).", "BoltzTraP2, band interpolation and Boltzmann transport, 2 runs (6 atoms, 6 bands): 6 s (117 irreducible k-points) and 6 s (308 irreducible k-points) on 4 vCPUs (AMD EPYC).", "Together these used 7.0 vCPU-minutes."]}}